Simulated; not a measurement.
{"step": "cyclo[C(CC)CCHCHCH]* → CCHCHCHCCC*", "face": "RuAl(110)", "about": "Part of a network of reactions for the thermal atomic layer deposition of RuAl on itself. The slab was cut from the crystal at rev-vdW-DF2's lattice (a = 2.993 Å), and is 6.3 Å thick, with its lowest 50% of atoms held and Al and Ru outermost. In rev-vdW-DF2 its surface energy is 42% above that of the lowest face that was tried, (100), at chemical potentials midway between those of the film's equilibria with its two neighbouring solids. In rev-vdW-DF2's tests of this slab with Cl, CO and an adatom, a finer k-mesh than the energies' moved an energy of adsorption by up to 0.007 eV (0.4%), a wider cell (where the site was the same) by 0.01 eV (0.6%), and more held layers by 0.05 eV (2.7%), where the percentages are of those energies' mean size. The clean slab has no moment in rev-vdW-DF2, but r²SCAN+rVV10 has a magnetic state that is 1 meV an atom lower, which isn't used.", "method": "Plane-wave PAW DFT in our DFT code. rev-vdW-DF2 made the structures and vibrations, from starts that learned potentials proposed, and r²SCAN+rVV10, optB88-vdW and RPBE are single points on those structures. optB88-vdW is close kin to rev-vdW-DF2, so their agreement shows little, and RPBE has no dispersion, so it binds large fragments too weakly. A star marks what is adsorbed. Each fragment is alone in its cell on a clean face, where a film that grows is crowded and rough. Energies are electronic, with no zero-point energy unless they say so. The slab is Al32Ru32, with its lowest 32 atoms held, in a cell of 1.01 nm² by 25 Å, with a dipole correction. Its k-mesh is 2×2 shifted for structures and 3×3 for energies, which are extrapolated from a Gaussian smearing of 0.2 eV. Each energy had a search for lower electronic states. rev-vdW-DF2's also tested for a magnet, and the other methods have spin only where it found one. Wavenumbers are with the slab held still, so by the reduced mass the stretch of a bond to one of its atoms is too low, by up to about half where that atom is much the lighter. Reactants and products are each at their lowest found, and apart, from runs that aren't among those timed here. Atoms count as bonded within 1.22 times the sum of their covalent radii plus 0.1 Å, and hollows of different stacking aren't told apart.", "search": "The learned potential PET-MAD began 18 scans and 40 guesses with the bonds half made, and refined the lowest, which it also tried at 24 other places. Another learned potential climbed from 32 copies of the lowest tops. DFT tried 3 of the lowest paths, and a lower one may exist. Moves between sites and conformers are taken to be faster than the step. One calculator jumped between all these structures, which is the likely cause of any warning on its trajectory's energy.", "known_errors": ["Against 15 barriers of small molecules on Ru, Rh, Ir and NiAl, derived from measurements (three are those of functionals that match molecular beams, one of them RPBE), the mean absolute error was 0.41 eV (46% of the mean size) in rev-vdW-DF2, 0.50 (55%) in r²SCAN+rVV10, 0.35 (39%) in optB88-vdW and 0.16 (18%) in RPBE. On average rev-vdW-DF2 put the 7 from the gas 0.56 eV (77%) too low, the 5 splittings on the surface 0.29 eV (31%) too low and the 3 recombinations 0.28 eV (22%) too high. In rev-vdW-DF2, 29 differences between them of over 0.2 eV (0.87 on average) were 58% off, and 86% had the right sign. So rev-vdW-DF2 missed our pass mark (0.2 eV and 25%, with differences under 50% off and 85% right in sign). RPBE met it. Trends between faces are barely tested. No measured case had a halogen, a precursor or a large ligand, or was on Mo or a silicide.", "A random 162 steps were searched again on PET-MAD alone, about three times as hard and from another seed. In rev-vdW-DF2 its top was over 0.1 eV lower (about 14% of a typical barrier) in 24, and that much higher in 11. Only 10 of the lower ones were converged saddles that lead to the products, and those were at most 0.5 eV lower.", "As a test of the program alone, VASP made r²SCAN+rVV10 single points on the same structures for 1099 steps of smaller fragments without spin. Its barriers differed from our DFT code's by a mean 0.004 eV (0.6% of their mean size), and by at most 0.03."], "outcome": "The top is a saddle that was converged on DFT's forces, with a negative curvature along its mode. DFT relaxations from its two sides gave the structures before and after it. Those could stop at 0.05 eV/Å, so either may be a shelf and no true minimum.", "top_above_the_reactants_eV": {"rev-vdW-DF2": 1.02, "r²SCAN+rVV10": 1.14, "optB88-vdW": 0.93, "RPBE": 1.08, "range": "0.21 eV, 20% of their mean size (0.21 eV without RPBE)"}, "reaction_energy_eV": {"rev-vdW-DF2": 0.16, "r²SCAN+rVV10": 0.25, "optB88-vdW": -0.01, "RPBE": -0.07, "range": "0.32 eV, 261% of their mean size (0.26 eV without RPBE)", "signs": "differ, but only by RPBE's"}, "rates": {"about": "By transition-state theory, at kT/h over the highest in free energy of the top and the two sides, with no tunnelling, diffusion or count of equivalent paths. Where two fragments meet, a constant is per site, and is to be multiplied by both coverages. The adsorbate's atoms vibrate harmonically on a rigid slab, with imaginary modes and those under 50 cm⁻¹ raised to that, which understates the entropy of what is loosely bound.", "°C": [200, 300, 400], "forward": {"rev-vdW-DF2_zero_point_change_to_the_top_eV": -0.13, "rev-vdW-DF2_prefactor_over_the_top_at_300_°C_per_s": "4.5e+13", "log10_rate_constant_per_s": {"rev-vdW-DF2": [4.0, 5.8, 7.1], "r²SCAN+rVV10": [2.7, 4.7, 6.2], "optB88-vdW": [5.0, 6.6, 7.7], "RPBE": [3.4, 5.3, 6.6], "range": [2.3, 1.9, 1.5], "range_without_RPBE": [2.3, 1.9, 1.5]}}, "backward": {"rev-vdW-DF2_zero_point_change_to_the_top_eV": -0.07, "rev-vdW-DF2_prefactor_over_the_top_at_300_°C_per_s": "5.5e+12", "log10_rate_constant_per_s": {"rev-vdW-DF2": [4.3, 5.8, 6.9], "r²SCAN+rVV10": [3.9, 5.5, 6.6], "optB88-vdW": [3.4, 5.1, 6.3], "RPBE": [1.2, 3.2, 4.7], "range": [3.1, 2.6, 2.2], "range_without_RPBE": [0.9, 0.7, 0.6]}}}, "in_rev-vdW-DF2": {"apart": {"cyclo[C(CC)CCHCHCH]*": "C to 1 Al and 2 Ru; C to 1 Al and 1 Ru (×2); C to 2 Ru; C to 1 Ru (×3)", "CCHCHCHCCC*": "C to 2 Al and 2 Ru; C to 1 Al and 1 Ru; C to 1 Ru; C to 1 Al and 2 Ru"}, "along_the_path": {"before": {"eV_against_the_top_on_the_structures_mesh": -0.53, "parting_C3–C4_Å": 1.48, "bonded": "C to 1 Al and 2 Ru; C to 1 Al and 1 Ru (×2); C to 1 Al; C to 1 Ru"}, "top": {"eV_against_the_top_on_the_structures_mesh": 0.0, "parting_C3–C4_Å": 2.06, "bonded": "C to 1 Al and 2 Ru (×2); C to 1 Ru (×2); C to 1 Al and 1 Ru"}, "after": {"eV_against_the_top_on_the_structures_mesh": -0.2, "parting_C3–C4_Å": 2.77, "bonded": "C to 1 Al and 2 Ru (×2); C to 1 Ru (×3); C to 1 Al and 1 Ru"}}, "at_the_top": {"bonds_to_the_slab_Å": {"C1–Ru(s)": [1.97, 2.2], "C1–Al(s)": [2.17], "C2–Ru(s)": [2.14], "C3–Al(s)": [2.13], "C3–Ru(s)": [2.32], "C4–Ru(s)": [2.0, 2.25], "C4–Al(s)": [2.07], "C5–Ru(s)": [2.31]}, "own_bonds_Å": {"C1–C2": 1.32, "C2–C3": 1.38, "C4–C5": 1.43, "C5–C7": 1.44, "C3–C9": 1.46, "C7–C9": 1.4}, "bader_charge_e": -1.92, "bader_charges_e": {"C1": -0.58, "C2": -0.32, "C3": -0.34, "C4": -0.65, "C5": -0.1, "C7": -0.04, "C9": -0.08}, "work_function_eV": {"clean": 4.91, "with_it": 4.57}, "d_band_centre_of_the_bonded_atoms_when_clean_eV": -0.83, "largest_move_of_a_slab_atom_Å": 0.28, "wavenumbers_cm-1": "236i 115 166 209 233 262 324 365 411 424 454 488 543 590 624 663 773 861 898 1002 1074 1116 1207 1297 1348 1403 1619 3047 3050 3092", "structure_Å": "C1 0.00 0.00 1.39; C2 -0.40 -1.16 1.86; C3 -0.88 -2.45 1.65; C4 0.63 -3.82 1.34; C5 0.08 -4.80 2.22; H6 0.71 -5.53 2.74; C7 -1.26 -4.55 2.67; H8 -1.80 -5.29 3.27; C9 -1.83 -3.33 2.32; H10 -2.75 -2.95 2.78; Al(s) 1.35 -0.92 -0.05; Ru(s) 0.32 1.48 0.12; Ru(s) -1.47 -0.91 0.02; Al(s) -0.58 -3.31 -0.27; Ru(s) 2.11 -3.34 0.09; Ru(s) 0.33 -5.68 0.11"}}, "run_times": ["a search for a fragment's poses with the learned potential PET-MAD (74 atoms): 537 s on 16 vCPUs (AMD EPYC).", "a search for a step's saddles with the learned potential PET-MAD (74 atoms): 474 s on 16 vCPUs (AMD EPYC).", "rev-vdW-DF2 search for a saddle and its ends in our DFT code, with the learned potential PET-MAD choosing the steps (74 atoms): 512 s on 16 vCPUs (AMD EPYC).", "rev-vdW-DF2 relaxation of a slab in our DFT code (64 atoms): 22 s on 16 vCPUs (AMD EPYC).", "rev-vdW-DF2 single point on a slab in our DFT code, with a search for lower electronic states, 3 runs (64 to 74 atoms): 15 to 615 s each on 16 vCPUs (AMD EPYC, Intel Xeon).", "r²SCAN+rVV10 single point on a slab in our DFT code, with a search for lower electronic states, 2 runs (64 to 74 atoms): 202 to 219 s each on 16 vCPUs (Intel Xeon).", "optB88-vdW single point on a slab in our DFT code, with a search for lower electronic states, 2 runs (64 to 74 atoms): 29 to 75 s each on 16 vCPUs (AMD EPYC, Intel Xeon).", "RPBE single point on a slab in our DFT code, with a search for lower electronic states, 2 runs (64 to 74 atoms): 24 s each on 16 vCPUs (AMD EPYC).", "searches for saddles and their ends with a learned potential, and not DFT (74 atoms): 7 s on one shared H100.", "rev-vdW-DF2 force constants of an adsorbate by finite differences in our DFT code, 2 runs (74 atoms): 483 to 490 s each on 16 vCPUs (AMD EPYC, Intel Xeon)."]}